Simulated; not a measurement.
{"material": "amorphous SiO₂/largely crystalline HfO₂ with an oxide layer of 75% Sc and 25% Ag", "family": "dipole layers between amorphous silica and largely crystalline hafnia", "design": {"dopant": "Sc", "codopant": "Ag", "share": 25}, "added_cations_1e14_per_cm2": {"Ag": 1.81, "Sc": 5.44}, "method": "Learned potentials made this structure. NEP89 quenched the two films, and PET-MAD relaxed them, and then, with every mass set to 25 u, melted the middle of the stack at 5000 K, held it at 3200 K for 4.5 ps, cooled it to 1400 K in 9 ps and then to 100 K, and relaxed it. r²SCAN at 500 eV (PAW, Γ point, dipole correction) then relaxed it for up to 12 steps, towards 0.12 eV/Å. Atoms tagged 0 stayed where the potentials put them, and those tagged 2 moved as one body. The undoped stacks' and crystalline oxides' values were calculated beforehand in the DFT code, with the same PAW files. A threshold shift is the vacuum step of a blank, which is the same stack with a layer of HfO₂, less this stack's.", "check_against_measurements": "This method missed its check: for six elements, differences between mean shifts were 0.32 V off, where 0.25 was allowed and predicting no change gives 0.44. That supports a large change's direction, and not its size. The other quantities are unchecked. No measured shift was compared for Ag. Measured with Sc alone, in other stacks: −0.05 V for a whole film of its oxide, with fixed charge taken out (Adachi et al., ECS Transactions 11(4), 157, 2007).", "limits": "There is no silicon channel, gate metal or fixed charge, and the layer was put at the interface by hand. The potentials have no explicit long-range electrostatics. PET-MAD's energies favour large dipoles more than r²SCAN's do, so it probably exaggerates differences between layers. The slab's free faces can set its gap. The melt's height is fixed by an assumed volume for each oxide, which the added thickness mostly repeats.", "note": "This is one small glass. Its step scatters from glass to glass by 0.6 to 1.2 V, depending on the layer, so only the mean of many is a prediction. A state's shares are as the DFT code divides it among the atoms, and another division would give other shares.", "zero_of_the_shifts": "The blank only adds HfO₂ to HfO₂, which should shift nothing, yet its vacuum step lies 0.26 ± 0.05 V from that of the stack with no layer, for an unknown cause. So the zero of these shifts is unsure by about that much, and those from the blank were mostly more negative than the measured ones.", "threshold_shift_of_all_cells_V": {"mean": -0.388, "standard_error": 0.074, "cells": 125, "mean_from_the_stack_with_no_layer": -0.122}, "r2SCAN": {"vacuum_step_hafnia_less_silica_eV": -1.003, "slab_gap_eV": 3.281, "highest_filled_state_shares": {"O": 0.42, "Si": 0.0, "Hf": 0.04, "Sc": 0.01, "Ag": 0.54}, "lowest_empty_state_shares": {"O": 0.45, "Si": 0.01, "Hf": 0.32, "Sc": 0.05, "Ag": 0.17}, "threshold_shift_V": -0.023, "largest_force_left_eV_per_angstrom": 0.096, "dopants": {"Ag": {"effective_coordination_number": 4.4, "oxygen_bond_angstrom": 2.456, "share_of_its_oxygens_on_Si": 0.3, "share_of_its_oxygens_on_Hf": 0.9}, "Sc": {"effective_coordination_number": 4.55, "oxygen_bond_angstrom": 2.051, "share_of_its_oxygens_on_Si": 0.48, "share_of_its_oxygens_on_Hf": 0.78}}, "Si_O_Si_bridges": 40, "oxygens_on_one_Si": 15, "O_O_bonds": 0}, "structure_from_the_learned_potentials": {"cell_angstrom": [10.5, 10.5, 29.0], "elements": "O Si O Si O O O O O O Si O Si O O O O Si O Si O O O Si O O Si O O O O Si Si Si O O Si O Si O O O O O O O Si Si Si O Si O Si Si O Si O O O O Si O Si Si O O O O O O Si O O Hf O O O O O O O Hf O O Hf O O Hf Hf Hf Hf O O O O O Hf O O O O O Hf O Hf Hf Hf O Hf O Hf Hf O O O Hf O Hf Hf O O O O Hf O O O O O O Hf O O Hf O O Hf O O Hf Hf O O O O O O O Sc Sc Ag Sc O O Sc O O Sc O Sc O Ag", "tags": "100011000101101101011011100110011111000111001110001001111000010000000100112112122211122211122211212112212121122112112112212212222112221121122211111111111111111111", "positions_angstrom": [[0.998, 0.53, 10.447], [8.499, 0.38, 6.656], [6.005, 5.307, 8.249], [9.253, 5.872, 7.191], [4.521, 8.441, 16.038], [6.74, 4.263, 10.406], [2.183, 1.842, 8.437], [8.112, 10.235, 8.1], [0.698, 2.908, 6.517], [6.689, 8.646, 9.019], [9.8, 2.844, 7.364], [7.16, 5.758, 12.671], [0.993, 1.862, 9.586], [5.594, 0.103, 7.63], [1.051, 3.116, 10.625], [10.165, 0.613, 17.668], [1.512, 9.627, 8.106], [5.817, 10.449, 11.672], [10.091, 1.973, 8.7], [8.093, 7.88, 9.398], [4.3, 3.948, 9.91], [7.318, 10.379, 5.644], [6.436, 0.546, 10.242], [3.978, 4.664, 11.338], [0.303, 10.118, 15.487], [7.854, 5.862, 6.359], [1.434, 7.113, 6.342], [10.245, 10.477, 13.196], [3.001, 8.135, 10.038], [1.994, 0.681, 6.077], [9.397, 4.352, 7.73], [9.833, 0.678, 14.594], [10.398, 3.826, 14.514], [1.025, 4.331, 11.701], [4.952, 6.209, 11.056], [4.838, 1.035, 12.264], [5.011, 2.874, 6.442], [5.503, 6.865, 6.141], [4.252, 7.87, 6.149], [2.756, 9.541, 14.269], [10.165, 2.226, 14.813], [5.149, 8.984, 11.332], [9.069, 6.907, 8.455], [4.816, 9.271, 5.433], [9.014, 8.919, 10.166], [2.448, 5.11, 11.42], [6.64, 5.726, 11.152], [2.5, 8.381, 8.498], [2.096, 2.129, 6.833], [8.59, 2.023, 6.634], [4.047, 7.821, 11.25], [5.71, 4.23, 5.86], [5.738, 3.947, 9.125], [6.996, 10.065, 14.376], [7.188, 8.564, 14.914], [0.598, 9.939, 17.13], [0.326, 8.072, 12.138], [1.685, 7.072, 7.962], [0.053, 6.23, 6.224], [9.991, 10.393, 6.35], [1.025, 9.971, 6.576], [7.635, 6.802, 10.552], [6.66, 10.376, 8.812], [6.28, 5.552, 6.648], [3.852, 8.416, 7.616], [5.303, 1.534, 5.56], [3.381, 3.003, 6.407], [5.571, 2.79, 7.986], [1.128, 8.597, 5.747], [3.551, 1.785, 15.311], [5.718, 0.02, 6.007], [2.946, 6.941, 5.656], [1.367, 2.593, 19.258], [3.712, 10.34, 15.715], [6.401, 9.263, 21.747], [4.88, 2.199, 19.472], [6.659, 6.664, 18.315], [6.398, 4.016, 21.748], [0.997, 3.858, 13.285], [8.151, 3.69, 23.559], [8.151, 8.941, 23.56], [4.649, 5.13, 22.042], [6.487, 9.203, 17.704], [1.054, 10.498, 19.947], [10.154, 1.575, 19.389], [9.9, 9.264, 21.744], [1.157, 1.248, 23.507], [8.149, 10.379, 22.034], [0.869, 4.307, 18.073], [10.031, 7.664, 19.492], [6.964, 4.941, 14.54], [9.903, 1.289, 21.552], [4.651, 1.248, 23.506], [2.897, 4.017, 21.749], [2.953, 4.038, 17.981], [8.266, 8.499, 19.826], [4.651, 10.378, 22.034], [1.322, 5.085, 19.953], [1.148, 3.688, 23.567], [5.622, 0.266, 14.89], [8.268, 0.457, 14.95], [6.4, 6.54, 21.557], [2.899, 7.794, 23.138], [8.11, 1.315, 19.641], [2.899, 2.541, 23.134], [0.91, 8.633, 13.924], [9.9, 2.543, 23.135], [1.542, 7.88, 19.724], [6.187, 8.423, 19.462], [1.146, 8.941, 23.561], [1.15, 5.128, 22.041], [7.96, 5.02, 18.08], [1.758, 6.195, 17.568], [2.902, 1.294, 21.546], [2.243, 10.035, 17.323], [2.89, 6.315, 19.232], [4.646, 3.688, 23.562], [6.752, 2.756, 19.814], [6.338, 7.556, 16.426], [9.903, 4.013, 21.748], [8.143, 1.251, 23.504], [4.188, 7.779, 18.99], [1.156, 6.5, 23.51], [1.149, 10.38, 22.033], [4.749, 9.968, 19.989], [2.904, 6.544, 21.554], [2.898, 9.268, 21.752], [9.9, 6.54, 21.557], [8.152, 6.5, 23.512], [0.372, 4.544, 15.922], [3.252, 3.189, 19.744], [6.398, 1.29, 21.548], [4.651, 8.937, 23.56], [6.401, 7.792, 23.139], [9.064, 4.627, 14.006], [5.386, 6.17, 15.064], [9.9, 7.796, 23.136], [4.337, 4.963, 19.986], [9.761, 6.074, 18.269], [6.398, 2.542, 23.132], [8.152, 5.13, 22.039], [4.65, 6.497, 23.516], [6.788, 3.389, 17.896], [7.755, 5.842, 16.151], [6.312, 3.166, 14.734], [7.863, 4.59, 20.016], [9.893, 7.382, 14.486], [4.557, 4.008, 12.65], [9.36, 6.498, 12.698], [2.851, 9.445, 19.435], [4.758, 2.98, 16.85], [10.277, 9.796, 11.255], [1.828, 7.213, 15.077], [10.292, 5.327, 11.513], [0.286, 6.677, 16.274], [9.592, 3.371, 18.317], [10.479, 8.489, 17.532], [4.798, 2.272, 13.817], [7.047, 10.142, 12.727], [3.726, 7.309, 14.596], [3.382, 7.499, 12.641], [7.398, 0.766, 17.38]]}, "structure_after_r2SCAN": {"cell_angstrom": [10.5, 10.5, 29.0], "elements": "O Si O Si O O O O O O Si O Si O O O O Si O Si O O O Si O O Si O O O O Si Si Si O O Si O Si O O O O O O O Si Si Si O Si O Si Si O Si O O O O Si O Si Si O O O O O O Si O O Hf O O O O O O O Hf O O Hf O O Hf Hf Hf Hf O O O O O Hf O O O O O Hf O Hf Hf Hf O Hf O Hf Hf O O O Hf O Hf Hf O O O O Hf O O O O O O Hf O O Hf O O Hf O O Hf Hf O O O O O O O Sc Sc Ag Sc O O Sc O O Sc O Sc O Ag", "tags": "100011000101101101011011100110011111000111001110001001111000010000000100112112122211122211122211212112212121122112112112212212222112221121122211111111111111111111", "positions_angstrom": [[1.008, 0.518, 10.433], [8.499, 0.38, 6.656], [6.005, 5.307, 8.249], [9.253, 5.872, 7.191], [4.492, 8.362, 15.966], [6.74, 4.242, 10.399], [2.183, 1.842, 8.437], [8.112, 10.235, 8.1], [0.698, 2.908, 6.517], [6.676, 8.643, 8.993], [9.8, 2.844, 7.364], [7.134, 5.749, 12.64], [0.996, 1.849, 9.577], [5.594, 0.103, 7.63], [1.064, 3.104, 10.596], [10.104, 0.536, 17.566], [1.512, 9.627, 8.106], [5.784, 10.42, 11.639], [10.091, 1.973, 8.7], [8.07, 7.87, 9.385], [4.29, 3.953, 9.884], [7.318, 10.379, 5.644], [6.42, 0.545, 10.232], [3.965, 4.653, 11.316], [0.269, 10.046, 15.402], [7.854, 5.862, 6.359], [1.434, 7.113, 6.342], [10.191, 10.403, 13.117], [2.982, 8.12, 10.033], [1.994, 0.681, 6.077], [9.397, 4.352, 7.73], [9.797, 0.603, 14.518], [10.358, 3.754, 14.436], [1.015, 4.316, 11.661], [4.939, 6.189, 11.023], [4.771, 0.981, 12.218], [5.011, 2.874, 6.442], [5.503, 6.865, 6.141], [4.252, 7.87, 6.149], [2.724, 9.469, 14.206], [10.148, 2.15, 14.722], [5.144, 8.952, 11.28], [9.069, 6.907, 8.455], [4.816, 9.271, 5.433], [8.971, 8.914, 10.163], [2.438, 5.096, 11.404], [6.618, 5.713, 11.126], [2.5, 8.381, 8.498], [2.096, 2.129, 6.833], [8.59, 2.023, 6.634], [4.04, 7.796, 11.231], [5.71, 4.23, 5.86], [5.738, 3.947, 9.125], [6.966, 10.002, 14.322], [7.155, 8.492, 14.832], [0.55, 9.865, 17.044], [0.342, 8.003, 12.07], [1.685, 7.072, 7.962], [0.053, 6.23, 6.224], [9.991, 10.393, 6.35], [1.025, 9.971, 6.576], [7.607, 6.78, 10.514], [6.66, 10.376, 8.812], [6.28, 5.552, 6.648], [3.852, 8.416, 7.616], [5.303, 1.534, 5.56], [3.381, 3.003, 6.407], [5.571, 2.79, 7.986], [1.128, 8.597, 5.747], [3.491, 1.694, 15.227], [5.718, 0.02, 6.007], [2.946, 6.941, 5.656], [1.298, 2.523, 19.166], [3.676, 10.259, 15.645], [6.354, 9.201, 21.64], [4.819, 2.149, 19.384], [6.615, 6.587, 18.232], [6.351, 3.955, 21.641], [0.976, 3.829, 13.235], [8.104, 3.628, 23.452], [8.104, 8.88, 23.453], [4.602, 5.069, 21.935], [6.459, 9.126, 17.619], [0.992, 10.411, 19.833], [10.089, 1.5, 19.279], [9.852, 9.203, 21.636], [1.11, 1.186, 23.4], [8.102, 10.318, 21.926], [0.819, 4.232, 17.977], [9.994, 7.598, 19.402], [6.94, 4.859, 14.472], [9.856, 1.228, 21.445], [4.604, 1.186, 23.399], [2.85, 3.956, 21.642], [2.904, 3.95, 17.879], [8.228, 8.437, 19.744], [4.604, 10.316, 21.927], [1.284, 5.01, 19.854], [1.101, 3.626, 23.46], [5.591, 0.191, 14.842], [8.238, 0.389, 14.893], [6.353, 6.479, 21.45], [2.852, 7.732, 23.031], [8.055, 1.252, 19.558], [2.852, 2.48, 23.027], [0.892, 8.563, 13.861], [9.853, 2.482, 23.028], [1.499, 7.802, 19.637], [6.152, 8.347, 19.376], [1.098, 8.88, 23.454], [1.103, 5.067, 21.934], [7.923, 4.937, 17.989], [1.711, 6.121, 17.47], [2.855, 1.233, 21.439], [2.192, 9.959, 17.235], [2.846, 6.246, 19.129], [4.599, 3.626, 23.455], [6.693, 2.687, 19.725], [6.316, 7.48, 16.349], [9.856, 3.952, 21.641], [8.096, 1.19, 23.397], [4.144, 7.707, 18.884], [1.109, 6.439, 23.403], [1.102, 10.319, 21.926], [4.7, 9.896, 19.883], [2.857, 6.482, 21.447], [2.851, 9.207, 21.645], [9.852, 6.478, 21.45], [8.105, 6.438, 23.405], [0.312, 4.469, 15.839], [3.181, 3.117, 19.651], [6.351, 1.229, 21.441], [4.604, 8.876, 23.453], [6.354, 7.73, 23.032], [9.024, 4.538, 13.916], [5.358, 6.074, 15.018], [9.853, 7.735, 23.029], [4.281, 4.892, 19.884], [9.716, 6.002, 18.19], [6.351, 2.481, 23.025], [8.105, 5.068, 21.932], [4.603, 6.436, 23.409], [6.767, 3.298, 17.8], [7.746, 5.773, 16.068], [6.301, 3.086, 14.675], [7.821, 4.511, 19.916], [9.859, 7.319, 14.4], [4.569, 3.988, 12.612], [9.328, 6.454, 12.639], [2.807, 9.362, 19.34], [4.719, 2.922, 16.752], [10.309, 9.731, 11.2], [1.775, 7.13, 15.005], [10.276, 5.292, 11.45], [0.22, 6.606, 16.195], [9.542, 3.29, 18.204], [10.439, 8.412, 17.433], [4.76, 2.211, 13.774], [7.008, 10.11, 12.683], [3.687, 7.196, 14.578], [3.39, 7.453, 12.618], [7.256, 0.766, 17.255]]}, "run_times": ["melt and quench of 2 cells with the learned potential PET-MAD, 64 runs (162 atoms): 1,986 to 4,595 s each on 4 vCPUs (AMD EPYC, Intel Xeon).", "r²SCAN relaxation, 125 runs (162 atoms): 136 to 668 s each on 16 vCPUs (AMD EPYC, Intel Xeon).", "HSE06 single point, 4 runs (162 atoms): 524 to 683 s each on 16 vCPUs (AMD EPYC)."]}